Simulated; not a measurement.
{"step": "C2H4* → 2 CH2*", "face": "Rh(211)", "about": "Part of a network of reactions for the thermal atomic layer deposition of Rh on itself. The slab was cut from the crystal at rev-vdW-DF2's lattice (a = 3.811 Å), and is 8.4 Å thick, with its lowest 50% of atoms held. It has (111) terraces three atoms wide, between (100) steps. In rev-vdW-DF2's tests of this slab with Cl, CO and an adatom, a finer k-mesh than the energies' moved an energy of adsorption by up to 0.02 eV (1.3%), a wider cell (where the site was the same) by 0.006 eV (0.4%), and more held layers by 0.03 eV (1.7%), where the percentages are of those energies' mean size. The clean slab has no moment in rev-vdW-DF2, but r²SCAN+rVV10 has a magnetic state that is 2 meV an atom lower, which isn't used.", "method": "Plane-wave PAW DFT in our DFT code. rev-vdW-DF2 made the structures and vibrations, from starts that learned potentials proposed, and r²SCAN+rVV10, optB88-vdW and RPBE are single points on those structures. optB88-vdW is close kin to rev-vdW-DF2, so their agreement shows little, and RPBE has no dispersion, so it binds large fragments too weakly. A star marks what is adsorbed. Each fragment is alone in its cell on a clean face, where a film that grows is crowded and rough. Energies are electronic, with no zero-point energy unless they say so. The slab is Rh72, with its lowest 36 atoms held, in a cell of 1.07 nm² by 25 Å, with a dipole correction. Its k-mesh is 2×2 shifted for structures and 3×3 for energies, which are extrapolated from a Gaussian smearing of 0.2 eV. Each energy had a search for lower electronic states. rev-vdW-DF2's also tested for a magnet, and the other methods have spin only where it found one. Wavenumbers are with the slab held still, so by the reduced mass the stretch of a bond to one of its atoms is too low, by up to about half where that atom is much the lighter. Reactants and products are each at their lowest found, and apart, from runs that aren't among those timed here. Free molecules and solids were relaxed in rev-vdW-DF2 too, in cells and meshes of their own, and each method has one cutoff for them and the slab. Atoms count as bonded within 1.22 times the sum of their covalent radii plus 0.1 Å, and hollows of different stacking aren't told apart.", "search": "The learned potential PET-MAD began 18 scans and 40 guesses with the bonds half made, and refined the lowest, which it also tried at 24 other places. Another learned potential climbed from 32 copies of the lowest tops. DFT tried 3 of the lowest paths, and a lower one may exist. Moves between sites and conformers are taken to be faster than the step. One calculator jumped between all these structures, which is the likely cause of any warning on its trajectory's energy.", "known_errors": ["Against 15 barriers of small molecules on Ru, Rh, Ir and NiAl, derived from measurements (three are those of functionals that match molecular beams, one of them RPBE), the mean absolute error was 0.41 eV (46% of the mean size) in rev-vdW-DF2, 0.50 (55%) in r²SCAN+rVV10, 0.35 (39%) in optB88-vdW and 0.16 (18%) in RPBE. On average rev-vdW-DF2 put the 7 from the gas 0.56 eV (77%) too low, the 5 splittings on the surface 0.29 eV (31%) too low and the 3 recombinations 0.28 eV (22%) too high. In rev-vdW-DF2, 29 differences between them of over 0.2 eV (0.87 on average) were 58% off, and 86% had the right sign. So rev-vdW-DF2 missed our pass mark (0.2 eV and 25%, with differences under 50% off and 85% right in sign). RPBE met it. Trends between faces are barely tested. No measured case had a halogen, a precursor or a large ligand, or was on Mo or a silicide.", "A random 162 steps were searched again on PET-MAD alone, about three times as hard and from another seed. In rev-vdW-DF2 its top was over 0.1 eV lower (about 14% of a typical barrier) in 24, and that much higher in 11. Only 10 of the lower ones were converged saddles that lead to the products, and those were at most 0.5 eV lower.", "As a test of the program alone, VASP made r²SCAN+rVV10 single points on the same structures for 1099 steps of smaller fragments without spin. Its barriers differed from our DFT code's by a mean 0.004 eV (0.6% of their mean size), and by at most 0.03."], "outcome": "The top is a saddle that was converged on DFT's forces, with a negative curvature along its mode. DFT relaxations from its two sides gave the structures before and after it. Those could stop at 0.05 eV/Å, so either may be a shelf and no true minimum.", "top_above_the_reactants_eV": {"rev-vdW-DF2": 1.12, "r²SCAN+rVV10": 1.17, "optB88-vdW": 1.12, "RPBE": 1.11, "range": "0.06 eV, 5% of their mean size (0.05 eV without RPBE)"}, "top_above_the_free_molecule_eV": {"rev-vdW-DF2": -0.51, "r²SCAN+rVV10": -0.71, "optB88-vdW": -0.44, "RPBE": 0.18, "range": "0.89 eV, 193% of their mean size (0.27 eV without RPBE)", "signs": "differ, but only by RPBE's"}, "reaction_energy_eV": {"rev-vdW-DF2": 0.31, "r²SCAN+rVV10": 0.3, "optB88-vdW": 0.29, "RPBE": 0.28, "range": "0.03 eV, 10% of their mean size (0.02 eV without RPBE)", "signs": "agree"}, "rates": {"about": "By transition-state theory, at kT/h over the highest in free energy of the top and the two sides, with no tunnelling, diffusion or count of equivalent paths. Where two fragments meet, a constant is per site, and is to be multiplied by both coverages. The adsorbate's atoms vibrate harmonically on a rigid slab, with imaginary modes and those under 50 cm⁻¹ raised to that, which understates the entropy of what is loosely bound.", "°C": [200, 300, 400], "forward": {"rev-vdW-DF2_zero_point_change_to_the_top_eV": -0.08, "rev-vdW-DF2_prefactor_over_the_top_at_300_°C_per_s": "7.1e+12", "log10_rate_constant_per_s": {"rev-vdW-DF2": [1.7, 3.7, 5.1], "r²SCAN+rVV10": [1.1, 3.2, 4.7], "optB88-vdW": [1.6, 3.6, 5.1], "RPBE": [1.8, 3.8, 5.2], "range": [0.7, 0.6, 0.5], "range_without_RPBE": [0.6, 0.5, 0.4]}}, "backward": {"rev-vdW-DF2_zero_point_change_to_the_top_eV": 0.05, "rev-vdW-DF2_prefactor_over_the_top_at_300_°C_per_s": "4.6e+12", "log10_rate_constant_per_s": {"rev-vdW-DF2": [3.6, 5.1, 6.2], "r²SCAN+rVV10": [2.9, 4.6, 5.8], "optB88-vdW": [3.2, 4.9, 6.0], "RPBE": [3.2, 4.9, 6.0], "range": [0.7, 0.5, 0.4], "range_without_RPBE": [0.7, 0.5, 0.4]}}, "from_the_gas": {"about": "Of an ideal gas that is trapped at every collision, and then either leaves or takes this step, on 15 sites a nm².", "collisions_per_site_and_s_at_10_Pa": [15000.0, 14000.0, 13000.0], "log10_chance_per_collision": {"rev-vdW-DF2": [0.0, 0.0, -0.1], "r²SCAN+rVV10": [0.0, 0.0, 0.0], "optB88-vdW": [0.0, -0.1, -0.2], "RPBE": [-5.1, -4.7, -4.4], "range": [5.1, 4.7, 4.4], "range_without_RPBE": [0.0, 0.1, 0.2]}}}, "in_rev-vdW-DF2": {"apart": {"C2H4*": "C to 2 Rh; C to 1 Rh", "CH2*": "C to 2 Rh"}, "along_the_path": {"before": {"eV_against_the_top_on_the_structures_mesh": -1.04, "parting_C1–C4_Å": 1.42, "bonded": "C to 1 Rh (×2)"}, "top": {"eV_against_the_top_on_the_structures_mesh": 0.0, "parting_C1–C4_Å": 1.97, "bonded": "C to 2 Rh (×2)"}, "after": {"eV_against_the_top_on_the_structures_mesh": -0.76, "parting_C1–C4_Å": 2.91, "bonded": "C to 2 Rh (×2)"}}, "at_the_top": {"bonds_to_the_slab_Å": {"C1–Rh(s)": [2.02, 2.29], "C4–Rh(s)": [2.02, 2.29]}, "own_bonds_Å": {"C1–H2": 1.1, "C1–H3": 1.1, "C4–H5": 1.1, "C4–H6": 1.1}, "bader_charge_e": -0.29, "bader_charges_e": {"C1": -0.25, "H2": 0.05, "H3": 0.05, "C4": -0.25, "H5": 0.05, "H6": 0.05}, "work_function_eV": {"clean": 5.15, "with_it": 4.78}, "d_band_centre_of_the_bonded_atoms_when_clean_eV": -1.59, "largest_move_of_a_slab_atom_Å": 0.15, "wavenumbers_cm-1": "522i 81 137 154 530 549 642 646 769 846 886 903 1310 1328 2971 2979 3064 3075", "structure_Å": "C1 0.00 0.00 1.71; H2 -0.36 -0.76 2.40; H3 0.78 0.65 2.11; C4 -1.53 1.25 1.71; H5 -2.21 0.75 2.40; H6 -1.04 2.15 2.11; Rh(s) 1.08 -1.22 0.10; Rh(s) -0.93 0.42 -0.04; Rh(s) -2.94 2.06 0.10"}}, "notes": ["No barrier was sought between the gas and its adsorbed state."], "run_times": ["a search for a fragment's poses with the learned potential PET-MAD (78 atoms): 132 s on 16 vCPUs (AMD EPYC).", "a search for a step's saddles with the learned potential PET-MAD (78 atoms): 932 s on 16 vCPUs (AMD EPYC).", "rev-vdW-DF2 search for a saddle and its ends in our DFT code, with the learned potential PET-MAD choosing the steps, 2 runs (78 atoms): 451 to 560 s each on 16 vCPUs (AMD EPYC).", "rev-vdW-DF2 relaxation of a slab in our DFT code (72 atoms): 34 s on 16 vCPUs (AMD EPYC).", "rev-vdW-DF2 single point on a slab in our DFT code, with a search for lower electronic states, 3 runs (72 to 78 atoms): 25 to 396 s each on 16 vCPUs (AMD EPYC, Intel Xeon).", "r²SCAN+rVV10 single point on a slab in our DFT code, with a search for lower electronic states, 2 runs (72 to 78 atoms): 122 to 240 s each on 16 vCPUs (AMD EPYC).", "optB88-vdW single point on a slab in our DFT code, with a search for lower electronic states, 2 runs (72 to 78 atoms): 38 to 69 s each on 16 vCPUs (AMD EPYC).", "RPBE single point on a slab in our DFT code, with a search for lower electronic states, 2 runs (72 to 78 atoms): 29 to 60 s each on 16 vCPUs (AMD EPYC).", "searches for saddles and their ends with a learned potential, and not DFT (78 atoms): 13 s on one shared H100.", "rev-vdW-DF2 force constants of an adsorbate by finite differences in our DFT code (78 atoms): 633 s on 16 vCPUs (AMD EPYC)."]}